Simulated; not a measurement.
{"formula": "Pr2ZrS5", "space_group": "Pnma", "property": "effective masses", "method": {"name": "r²SCAN without spin–orbit coupling or phonons, as the bare bands' conductivity masses, averaged over each edge's carriers at 300 K", "program": "Our DFT code and BoltzTraP2 26.3.1", "known_error": "We have no test with 4f electrons in the core, and in our tests against HSE06 with spin–orbit coupling, r²SCAN's mean masses were 8% off for the electrons of 12 semiconductors and 13% off for the holes of nine, which were mostly too light."}, "notes": ["A carrier's mass is the harmonic mean over directions.", "The distance to the next band is the least at one k-point, among the states within 0.1 eV of the edge.", "Real 4f levels, which are left out, can lie within the gap, and then take the place of a band edge.", "The remaining notes are on the crystal's structure and ground state.", "Pr is calculated as trivalent, with its 4f electrons held in the core, so their moment and levels are left out. Its PAW file is pslibrary's, regenerated with an added f projector that was set by agreement with VASP.", "The gap in r²SCAN is typically 20 to 30% too narrow, by our tests."], "structure": {"cell": {"a": 11.704, "b": 8.072, "c": 7.43}, "sites": [["Pr", "8d", 0.1754, 0.0007, 0.0382], ["Zr", "4c", 0.4919, 0.25, 0.0742], ["S", "4c", 0.2058, 0.25, 0.3248], ["S", "4c", 0.3153, 0.25, 0.8457], ["S", "4c", 0.4955, 0.25, 0.4424], ["S", "8d", 0.0836, 0.0348, 0.6661]], "relaxed_in": "r²SCAN", "starting_structure": "a calculated one from the Materials Project"}, "values": {"electron_mass_mₑ": 0.66, "electron_masses_by_direction_mₑ": {"along b": 0.5, "along a": 0.74, "along c": 0.83}, "electron_density_of_states_mass_mₑ": 0.65, "effective_density_of_conduction_states_at_300_K_per_cm3": 1.3e+19, "conduction_bottom_at": "Γ", "distance_to_the_next_conduction_band_eV": 0.44, "hole_mass_mₑ": 0.66, "hole_masses_by_direction_mₑ": {"along c": 0.47, "along b": 0.67, "along a": 1.1}, "hole_density_of_states_mass_mₑ": 0.64, "effective_density_of_valence_states_at_300_K_per_cm3": 1.3e+19, "valence_top_at": "Γ", "distance_to_the_next_valence_band_eV": 0.26}, "ground_state": {"method": "r²SCAN", "program": "our DFT code", "energy_above_hull_meV_per_atom": 0, "magnetic_order_without_4f_moments": "none"}, "run_times": {"this_property": ["Our DFT code, r²SCAN single point with band energies, 6 runs (32 atoms, 18 k-points): from 14 s (bands at 24 k-points) to 63 s (bands at 320 k-points) on 16 vCPUs (AMD EPYC), summing to 3.8 min.", "BoltzTraP2, band interpolation and Boltzmann transport (32 atoms, 5 bands, 303 irreducible k-points): 8 s on 4 vCPUs (AMD EPYC).", "Together these used 61 vCPU-minutes."]}}